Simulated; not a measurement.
{"material": "amorphous Hf₇₀Si₃₀ oxynitride with 50% N", "nominal_atomic_percent": {"Hf": 26.92, "N": 30.77, "O": 30.77, "Si": 11.54}, "how_its_cells_were_made": "The learned potential PET-MAD-S 1.6 cooled 6 melts of about 104 atoms (starting temperature 4300 to 4500 K) at 94 to 99 K/ps, with its pressure corrected to DFT's, to 45% of their starting temperature, and then to 300 K in a few ps. VASP, in r²SCAN+rVV10 without spin, then relaxed each glass's atoms and volume at 0 K. Springs kept the hot anions from pairing. So fast a quench leaves more disorder than a real glass has, and the composition may really crystallise or unmix.", "cell": "Number 3 of 6. One cell's values scatter about the glass's.", "atoms_in_the_cell": {"Hf": 28, "N": 32, "O": 32, "Si": 12}, "structure": {"method": "A learned potential's quench, last relaxed in r²SCAN+rVV10 by our DFT code.", "cubic_cell_side_angstrom": 10.875, "positions_angstrom": {"Hf": [[9.67, 10.47, 2.89], [5.26, 3.82, 2.58], [7.48, 3.46, 5.76], [4.4, 4.46, 7.57], [2.49, 3.5, 5.17], [4.95, 9.34, 6.53], [5.98, 7.05, 1.39], [2.5, 5.25, 2.39], [1.75, 7.03, 5.9], [6.77, 0.91, 0.94], [9.52, 3.2, 9.25], [1.67, 0.11, 4.76], [1.36, 9.72, 8.05], [1.89, 2.44, 8.21], [5.66, 9.76, 3.26], [2.64, 8.51, 3.29], [0.7, 0.59, 10.82], [6.77, 6.44, 4.72], [5.67, 1.62, 8.63], [6.87, 3.99, 10.26], [4.26, 9.74, 0.22], [8.61, 9.23, 6.76], [1.41, 7.25, 0.03], [9.88, 1.33, 6.03], [3.09, 1.28, 2.08], [8.48, 4.47, 1.97], [6.7, 6.67, 7.66], [4.86, 1.49, 5.51]], "N": [[7.77, 10.57, 10.21], [7.58, 10.85, 2.77], [7.61, 2.16, 9.42], [7.51, 5.96, 0.53], [3.0, 8.44, 7.26], [10.74, 5.76, 6.73], [0.03, 1.13, 4.05], [5.33, 3.51, 9.15], [3.1, 1.56, 4.29], [1.91, 5.26, 0.38], [4.98, 0.31, 1.92], [3.55, 2.71, 6.82], [10.38, 6.57, 9.74], [3.5, 3.25, 1.3], [5.99, 8.55, 10.86], [0.45, 9.22, 10.03], [0.79, 2.81, 6.24], [6.12, 5.14, 6.33], [9.15, 3.23, 7.02], [8.29, 1.86, 4.85], [8.24, 7.23, 6.09], [9.0, 10.23, 5.06], [6.58, 8.9, 7.96], [6.16, 10.68, 5.11], [10.41, 8.65, 7.59], [8.45, 8.03, 9.63], [3.12, 8.18, 10.13], [10.21, 1.32, 9.35], [7.86, 5.37, 8.83], [1.3, 7.28, 2.1], [0.38, 4.11, 8.51], [6.74, 2.99, 1.29]], "O": [[1.56, 2.51, 10.33], [2.73, 5.24, 6.38], [8.68, 5.09, 4.85], [10.03, 0.23, 1.12], [9.8, 5.93, 2.25], [1.18, 3.8, 3.45], [5.8, 2.82, 4.29], [8.6, 0.27, 7.59], [2.03, 0.52, 8.85], [1.87, 10.31, 2.87], [9.85, 8.55, 2.65], [4.61, 6.46, 8.4], [10.69, 6.87, 4.51], [6.31, 2.26, 6.81], [4.01, 9.51, 4.56], [5.22, 0.47, 10.24], [5.61, 7.61, 5.79], [4.6, 0.29, 7.29], [0.75, 0.11, 6.59], [1.81, 6.57, 8.54], [2.96, 3.99, 9.13], [1.5, 8.87, 5.01], [1.09, 1.83, 1.76], [4.48, 5.76, 1.77], [2.6, 0.04, 0.53], [6.56, 7.87, 3.16], [3.72, 4.37, 3.83], [9.12, 4.01, 0.09], [9.67, 3.04, 2.59], [2.63, 6.66, 4.18], [6.75, 5.17, 3.06], [4.24, 8.59, 2.02]], "Si": [[7.67, 0.35, 4.51], [8.53, 6.36, 10.06], [9.55, 6.29, 5.58], [3.31, 7.44, 8.63], [10.66, 3.98, 6.87], [2.56, 3.76, 10.77], [7.09, 9.1, 9.68], [0.24, 2.48, 2.98], [10.1, 8.32, 9.26], [10.62, 7.16, 2.82], [8.6, 0.72, 9.19], [0.37, 5.78, 8.48]]}}, "density": {"method": "The volume that VASP's r²SCAN+rVV10 gave after the learned potential's quench.", "known_error": "It was 4% from the measured density (root mean square) in 45 oxide glasses and dense films.", "g_per_cm3": 8.13}, "thermal_conductivity": {"method": "Calculated by the harmonic theory of Allen and Feldman, in r²SCAN+rVV10 without spin, by our plane-wave PAW DFT code. That relaxed the cell's atoms again at its volume, to 0.003 eV/Å, and found its force constants by perturbation theory, at 500 eV and Γ. They were interpolated to 4×4×4 wavevectors, with the long-ranged forces of the Born charges. A mode's diffusivity sums its couplings to the others by the heat flux, and we gave that sum's delta function a Gaussian's standard deviation of 1.2 meV, which is four spacings of the lower half of the modes. The modes have Bose–Einstein statistics, and the structure is frozen at every temperature. Anharmonicity, the long free paths of sound waves, any electrons' heat and a film's interfaces are left out.", "known_error": "It usually reads low, and it failed its check on films. For about 55 bulk oxide glasses at room temperature, it gave a median 0.8 of the measured value, and 0.65 to 1.1 for eight in ten. About a quarter of those were measured as diffusivities, which we multiplied by our own heat capacities. For 19 oxide and nitride films the median was 0.8 too, but that range was 0.5 to 1.6, and it predicted the changes between one laboratory's films no better than assuming none. In–Zn and In–Ga–Zn oxides read 0.45 to 0.75, and no oxide of Hf or Zr could be checked. Other temperatures are nearly unchecked, and the cold values can be much lower still, as Si₃N₄'s was at 100 K.", "at_300_k_w_per_m_k": 0.725, "along_x_y_and_z_at_300_k_w_per_m_k": [0.671, 0.803, 0.701], "by_temperature_w_per_m_k": {"100 K": 0.354, "150 K": 0.483, "200 K": 0.586, "250 K": 0.665, "300 K": 0.725, "400 K": 0.804, "500 K": 0.85, "600 K": 0.879}}, "dielectric_response": {"method": "Perturbation theory in r²SCAN+rVV10 by our DFT code, on a shifted 2×2×2 mesh, with the ions' part from the harmonic modes at Γ. One soft mode can dominate that part in a cell.", "known_error": "These weren't themselves checked against measurements. In 356 oxide cells both constants were a median 2% above those of a method in VASP, whose static constant erred by about 25% against measured oxides. That one was 1.6 to 1.8 times too high for five of nine films with much La or Zr, and only 0.4 to 0.6 of the four highest measured constants, those of Nb₂O₅, SrTa₂O₆, LaLuO₃ and a bismuth borate.", "electronic_dielectric_constant": 5.16, "static_dielectric_constant": 19.1, "mean_born_charges_e": {"Hf": 4.86, "N": -2.93, "O": -2.59, "Si": 3.36}}, "run_times": ["r²SCAN+rVV10 relaxation, perturbation theory with a field and Allen–Feldman sums in our DFT code (104 atoms): 921 s on 16 vCPUs (AMD EPYC)."]}